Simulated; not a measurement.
{"formula": "AuPI3", "space_group": "P-1", "property": "relaxed structure and formation energy", "method": {"name": "r²SCAN+rVV10", "program": "dft", "known_error": "On crystals of molecules or chains in our tests, it missed measured formation enthalpies by 0.07 eV per atom and volumes by 3% on average. Its competing phases and elements may have used any of our builds. Put on one zero, their energies agreed within 0.13 meV per atom in nine of ten, but about one magnetic run in fifty ended in another state."}, "notes": ["The values with spin–orbit coupling rest on a further run, with no atom moved. All the others leave it out.", "The hull is built from a list of measured and predicted phases of these elements, in the same method. Most of those were relaxed by a learned potential and then loosely by DFT, which in a few left the potential's cell as it was.", "In our tests the cohesive energies of 22 transition metals missed by 0.4 eV per atom on average, and a compound carries its elements' errors in proportion.", "A label such as I1 counts that element's sites, in the structure's order.", "The formation energy is relative to fcc Au, black P (measured enthalpies usually start from red P or else from white P, which lies higher) and solid I₂.", "Our list of phases has no other structure of this formula, so none was compared.", "With spin–orbit coupling a gap in r²SCAN+rVV10 is usually too narrow, so it needn't be nearer the real one than the gap without."], "caution": "Some of these results are doubtful; see the notes after them.", "values": {"formation_energy_eV_per_atom": -0.042, "energy_above_hull_meV_per_atom": 42, "cohesive_energy_eV_per_atom": 2.39, "band_gap_eV": 0.54, "gap_is_direct": false, "least_direct_gap_eV": 0.67, "density_g_per_cm3": 6.05, "volume_Å3_per_atom": 33.43, "magnetic_order": "none", "formation_energy_with_spin_orbit_eV_per_atom": -0.043, "band_gap_with_spin_orbit_eV": 0.41, "least_direct_gap_with_spin_orbit_eV": 0.58, "dimensions_of_bonding": 1, "is_polar": false, "nearest_neighbours_Å": {"P–P": 2.18, "Au–P": 2.36, "P–I": 2.67, "Au–I": 2.73, "I–I": 2.85}, "neighbours": {"Au": "2 P at 2.36 Å (73° apart) and 3 I (1 at 2.73, 1 at 2.75 and 1 at 3.42 Å) [1 more I at 4.00 Å]", "P": "1 P at 2.18 Å, 2 Au at 2.36 Å and 1 I at 2.67 Å", "I1": "1 I at 2.85 Å and 1 Au at 3.42 Å (I–I–Au 134°)", "I2": "1 P at 2.67 Å and 1 I at 2.85 Å (P–I–I 173°)", "I3": "2 Au at 2.73 and 2.75 Å (98° apart)"}, "shortest_distances_of_other_pairs_Å": {"Au–Au": 3.8}, "lowest_mixture_of_other_formulas": [{"formula": "AuI3", "space_group": "P2_1/c", "share_of_atoms": 0.4, "formation_energy_eV_per_atom": -0.049, "structure_is_by_analogy": true}, {"formula": "PI5", "space_group": "Pbcm", "share_of_atoms": 0.343, "formation_energy_eV_per_atom": -0.065, "structure_is_by_analogy": true}, {"formula": "Au7P10I", "space_group": "P-31m", "share_of_atoms": 0.257, "formation_energy_eV_per_atom": -0.163, "structure_is_from": "the Materials Project"}], "energy_above_that_mixture_meV_per_atom": 42}, "structure": {"cell": {"a": 4.157, "b": 9.291, "c": 9.294, "alpha": 72.5, "beta": 79.69, "gamma": 80.3}, "sites": [["Au", "2i", 0.0371, 0.2893, 0.1038], ["P", "2i", 0.3281, 0.4831, 0.9326], ["I", "2i", -0.0004, 0.7797, 0.5107], ["I", "2i", 0.3715, 0.6328, 0.2946], ["I", "2i", 0.4179, 0.914, 0.8257]], "relaxed_in": "r²SCAN+rVV10", "before_relaxation": {"source": "a calculated one from the Alexandria database", "space_group": "P-1", "cell": {"a": 4.232, "b": 9.769, "c": 11.191, "alpha": 86.31, "beta": 82.61, "gamma": 82.98}, "sites": [["Au", "2i", 0.0051, 0.3445, 0.1142], ["P", "2i", 0.3245, 0.4563, 0.9537], ["I", "2i", 0.0272, 0.8848, 0.4044], ["I", "2i", 0.3919, 0.7111, 0.2222], ["I", "2i", 0.4902, 0.7988, 0.7812]]}}, "notes_on_the_results": {"notes": ["DFT reaches this structure both by itself and after a learned potential has taken the relaxation's first steps. No distortion of lower symmetry was looked for, except any that an order of spins or orbitals brings, so the crystal may be unstable against one.", "With a gap as narrow as this crystal's, r²SCAN+rVV10 can put the wrong valley lowest, as it does in Ge.", "The crystal's relaxation moved far from the starting structure.", "Through its 3 I, Au shares corners with 2 Au (Au–I–Au 98°). That count leaves out P.", "The strongest bonds, judged by their lengths, form chains, and the shortest contact between those is Au–I at 3.42 Å.", "No moments survive from a start with parallel spins.", "The band gap is indirect, from a point near k = (0.03, 0.49, 0.27) to the zone-boundary point k = (0.5, 0.5, 0). The least direct gap lies at a point near k = (0.08, 0.47, 0.54). Here k is in the reciprocal axes of the conventional cell.", "Spin–orbit coupling changes the gap by at most a third, and on average narrows the direct gaps by under a third of the least one, so the bands are taken not to be inverted by it.", "In our tests on compounds of Rh, Ir, Pd, Pt or Au with oxygen or a halogen, so narrow a gap in r²SCAN+rVV10 was typically 45 to 65% narrower than HSE06's, which may itself be too wide."]}, "run_times": {"relaxation_and_ground_state": ["The learned potential PET-MAD, first guess at the structure, which DFT may not use (10 atoms): 13 s on 4 vCPUs (AMD EPYC).", "r²SCAN+rVV10 single point, 3 runs (10 atoms): from 9 s (24 k-points, spin-polarised) to 39 s (128 k-points) on 16 vCPUs (Intel Xeon), summing to 68 s.", "r²SCAN+rVV10 single point, 2 runs (10 atoms): 19 s (48 k-points) and 26 s (20 k-points, spin-polarised) on 4 vCPUs (Intel Xeon).", "r²SCAN+rVV10 relaxation, 5 runs (10 atoms): from 9 s (112 k-points, 2 steps) to 90 s (96 k-points, 19 steps) on 16 vCPUs (Intel Xeon), summing to 3.3 min.", "r²SCAN+rVV10 single point with band energies, 4 runs (10 atoms, 80 k-points): from 12 s (bands at 15 k-points) to 57 s (bands at 216 k-points) on 16 vCPUs (Intel Xeon), summing to 1.7 min.", "r²SCAN+rVV10+SOC single point with band energies, 2 runs (10 atoms, 48 k-points): 25 s (bands at 16 k-points) and 27 s (with a search for the band edges over many further k-points) on 16 vCPUs (Intel Xeon).", "Together these used 1.9 vCPU-hours."]}}